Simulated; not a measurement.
{"formula": "HfZrO4", "space_group": "Cmmm", "property": "a dopant's or impurity's charge states, levels and formation energy", "of": {"defect": "Ce on Hf's site"}, "series": ["Guests on Hf's site in HfZrO4 (Cmmm)", "Ce on Hf's site in different crystals"], "results": {"r²SCAN": {"method": {"name": "r²SCAN supercell at one k-point, searched from several starting structures in PBEsol, corrected for its size, and set against HSE06's band edges, with the energies of the states that are stable or nearly so from a larger supercell of 144 atoms", "program": "VASP 6.6.1 for the supercells and the alignment of the band edges, and our DFT code for the host's permittivities, gap in HSE06 and competing phases, with our own scripts for the search, the relaxations and the size correction", "known_error": "Levels of a 4f shell weren't checked against measurement. In r²SCAN, Eu's lay 1.1 and 2.9 eV nearer the valence band, in two crystals, than an empirical model of spectra puts them. Formation energies were checked only for 8 interstitial 3d metals in Si, and were 0.43 eV (16%) from measured ones on average, and mostly too low.", "formation_energies": "They are VASP's, all lowered by 0.17 eV, which is our DFT code's difference from it on single points at a charge of 0, each with its own elements. That is because VASP's PAW files here are lighter."}, "values": {"host_band_gap_in_HSE06_eV": 5.3, "stable_charges": [0, -1], "transition_levels": [{"charges": "0/-1", "above_valence_band_eV": 3.55, "below_conduction_band_eV": 1.75}], "formation_energy_with_fermi_level_at_valence_band_top_eV": {"0": 0.74, "-1": 4.29, "-2": 10.07}, "formation_energy_with_fermi_level_in_mid_gap_eV": 0.74, "growth_for_these_energies": {"favours_the_defect": "most", "chemical_potentials_from_elements_at_0_K_eV": {"Ce": -8.97, "Hf": -9.21}, "in_equilibrium_with": ["the phases into which the crystal would decompose, in its place", "solid CeO₂ from the Materials Project", "solid HfO₂ from the Materials Project"]}, "unpaired_electrons": {"0": 0, "-1": 1}}, "bader_charges": {"method": "Bader's partition of r²SCAN's density in our DFT code, on VASP's structures and spins, in units of e. They are usually much smaller than formal charges.", "by_the_cell's_charge": {"0": {"guest": 2.43, "atom_that_it_replaces": 2.75, "nearest_neighbours": [{"element": "O", "count": 6, "mean_charge": -1.3, "in_the_perfect_crystal": -1.37}]}, "−1": {"guest": 2.14, "atom_that_it_replaces": 2.75, "nearest_neighbours": [{"element": "O", "count": 6, "mean_charge": -1.34, "in_the_perfect_crystal": -1.37}]}}}, "second_code": {"method": "Our DFT code repeated the stable states in r²SCAN as single points on VASP's structures and spins, with its own PAW files and its own energies of the elements. It then searched each for a lower electronic state, with the spin free and the atoms held. The structures, the band edges, any change in a larger supercell and any hydrogen-like estimate are taken from the first calculation, so those aren't checked. For a localised carrier only the closed shell at its structure was repeated, since its energy is taken from that.", "levels_above_valence_band": {"(0/−1)": {"VASP_eV": 3.55, "dft_eV": 3.6, "difference_as_percent_of_the_gap": 1.1}}, "formation_energy_from_the_elements_in_mid_gap": {"VASP_eV": 1.15, "dft_eV": 0.98, "difference_as_percent": -14.7}, "search_by_charge": {"0": "It found no state more than 0.05 eV lower.", "−1": "It found no state more than 0.05 eV lower."}}, "g0w0": {"method": "Our DFT code ran G₀W₀ from r²SCAN, without spin–orbit coupling, on the host's own cell, with a k-mesh of 5×3×3, and on the defect's closed shells, with the supercell's 72 sites and one k-point. A closed shell's quasiparticle gives the level with the atoms held, and our own code corrects that for the cell's size, taking its charge as a point. VASP's energy of the relaxation that follows is added where an electron leaves, and subtracted where one arrives. A level that takes several electrons at once is the mean of its steps. These levels weren't converged in the cell's size or checked against measurements, and a d or f level can depend strongly on the functional from which G₀W₀ starts.", "host's_gap_eV": 5.73, "levels": {"(0/−1)": {"r²SCAN's_level_as_percent_of_HSE06's_gap": 67, "G₀W₀'s_level_above_its_valence_band_eV": 3.46, "as_percent_of_its_gap": 60, "steps": [{"from_charge": 0, "to_charge": -1, "G₀W₀'s_level_with_the_atoms_held_eV": 4.36, "r²SCAN's_relaxation_energy_eV": 0.92, "change_in_a_larger_supercell_eV": 0.02}]}}}}, "HSE06": {"method": {"name": "HSE06 supercell at one k-point, with the atoms relaxed from where r²SCAN left them after a search in PBEsol, and also from where the other hybrid did, and corrected for its size, with r²SCAN's changes of energy in a larger supercell of 144 atoms", "program": "Our DFT code, after the semilocal runs in VASP 6.6.1, with our own scripts for the search, the relaxations and the size correction", "known_error": "Levels of a 4f shell weren't checked against measurement. In r²SCAN, Eu's lay 1.1 and 2.9 eV nearer the valence band, in two crystals, than an empirical model of spectra puts them."}, "values": {"host_band_gap_eV": 5.36, "stable_charges": [0, -1], "further_charges_may_be_stable": true, "transition_levels": [{"charges": "0/-1", "above_valence_band_eV": 3.35, "below_conduction_band_eV": 2.01}], "capture_of_a_carrier": {"charge_before": -1, "captures": "hole", "zero_phonon_line_eV": 3.35, "relaxation_energy_eV": 1.14, "mean_phonon_energy_meV": 79, "huang_rhys_factor": 14.4, "classical_barrier_to_nonradiative_capture_eV": 1.08, "emission_peak_if_radiative_eV": 2.21, "emission_width_at_300_K_eV": 0.74}}}, "DD-RSH-CAM": {"method": {"name": "DD-RSH-CAM supercell at one k-point, with the atoms relaxed from where r²SCAN left them after a search in PBEsol, and corrected for its size, with r²SCAN's changes of energy in a larger supercell of 144 atoms", "program": "Our DFT code, after the semilocal runs in VASP 6.6.1, with our own scripts for the search, the relaxations and the size correction", "known_error": "Levels of a 4f shell weren't checked against measurement. In r²SCAN, Eu's lay 1.1 and 2.9 eV nearer the valence band, in two crystals, than an empirical model of spectra puts them."}, "values": {"host_band_gap_eV": 6.52, "stable_charges": null, "transition_levels": [{"charges": "+1/0", "above_valence_band_eV": null, "below_conduction_band_eV": null}, {"charges": "0/-1", "above_valence_band_eV": 4.16, "below_conduction_band_eV": 2.36}, {"charges": "-1/-2", "above_valence_band_eV": 6.25, "below_conduction_band_eV": 0.27}], "capture_of_a_carrier": {"charge_before": -1, "captures": "hole", "zero_phonon_line_eV": 4.16, "relaxation_energy_eV": 1.3, "mean_phonon_energy_meV": 80, "huang_rhys_factor": 16.3, "classical_barrier_to_nonradiative_capture_eV": 1.58, "emission_peak_if_radiative_eV": 2.86, "emission_width_at_300_K_eV": 0.79}}}}, "formation_energy_from_the_elements_in_mid_gap": {"about": "The guest comes from its element at 0 K, and any atom that it replaces returns to its own, so no compound limits their chemical potentials. The Fermi level is in the middle of HSE06's gap, and each method has its own lowest charge there. The elements have r²SCAN's structures and magnetic orders in each method, but for weak moments and moves worth under 0.05 eV, and any change that r²SCAN found in a larger supercell is added in each. Unless it's noted otherwise, the r²SCAN and rev-vdW-DF2 values are VASP's, shifted by our DFT code's difference from it on single points in r²SCAN. The HSE06 value comes from the same code and supercells as its levels, with no dispersion forces. The rev-vdW-DF2 value comes from single points in VASP on r²SCAN's structures and spins, at each charge within 0.5 eV of the lowest in r²SCAN. HSE06's and rev-vdW-DF2's formation energies haven't been checked against measurements. HSE06's value rests on elemental Ce and Hf, and a hybrid is poorly suited to a metal with partly filled d bands.", "r²SCAN": {"program": "VASP, shifted towards our DFT code", "charge": 0, "energy_eV": 0.98}, "HSE06": {"program": "our DFT code", "charge": 0, "energy_eV": 0.42, "by_charge_with_fermi_level_at_valence_band_top_eV": {"0": 0.42, "−1": 3.77}}, "rev-vdW-DF2": {"program": "VASP, shifted towards our DFT code", "charge": 0, "energy_eV": 0.96}, "agreement": {"on_the_sign": "they agree", "spread_eV": 0.56, "spread_as_percent_of_the_mean_size": 71}}, "explaining_quantities": {"about": "These are for the first supercell, and the charges that came out stable, except those whose energy is only an estimate. Each functional relaxes from the last one's structure, and stops once it's predicted to gain under 8 meV more (16 in r²SCAN, after its first step), so distances may be a few hundredths of an Å off its own minimum, or still the last one's. One k-point can split bonds that should be equal, by as much as 6% for a soft centre in a narrow gap, and so a splitting of that size doesn't show a real distortion. A guest's move off its site may be false too. Orbitals are Kohn–Sham ones at the supercell's one k-point, which misses the band edges, and count from that functional's own valence-band top with no correction for the cell's charge, so they aren't transition levels. The nearest atoms needn't all be bonded.", "host_band_edges_on_r²SCAN's_structure_with_the_mean_potentials_aligned": {"r²SCAN": {"valence_band_top_eV": 0.0, "conduction_band_bottom_eV": 4.17}, "HSE06": {"valence_band_top_eV": -0.7, "conduction_band_bottom_eV": 4.59}}, "host_static_permittivity_in_r²SCAN_principal_values": [27.3, 30.3, 32.2], "r²SCAN": {"moments_and_shares": "within VASP's atomic spheres", "nearest_atoms_of_the_replaced_atom_Å": {"O": [2.08, 2.08, 2.09, 2.09, 2.09, 2.09]}, "by_charge": {"+1": {"is_settled": false, "nearest_atoms_Å": {"O": [2.18, 2.18, 2.18, 2.2, 2.23, 2.39]}, "guest_off_its_site_Å": 0.1, "largest_move_of_a_host_atom_Å": 0.23, "percent_of_the_trapped_carrier_on_the_guest": 2}, "0": {"no_atom_moved_in_this_functional": true, "nearest_atoms_Å": {"O": [2.19, 2.19, 2.23, 2.23, 2.23, 2.23]}, "guest_off_its_site_Å": 0.0, "largest_move_of_a_host_atom_Å": 0.15, "the_cell's_moment_μB": 0, "highest_filled_orbital": {"eV": -0.16, "percent_on_the_guest": 0}, "lowest_empty_orbital": {"eV": 2.22, "percent_on_the_guest": 100}}, "-1": {"nearest_atoms_Å": {"O": [2.27, 2.27, 2.34, 2.34, 2.34, 2.34]}, "guest_off_its_site_Å": 0.0, "largest_move_of_a_host_atom_Å": 0.25, "the_cell's_moment_μB": 1, "moment_on_the_guest_μB": 0.95, "highest_filled_orbital": {"eV": 3.85, "percent_on_the_guest": 98}, "lowest_empty_orbital": {"eV": 4.37, "percent_on_the_guest": 0}}}}, "HSE06": {"moments_and_shares": "Hirshfeld's and Voronoi's, in our DFT code", "nearest_atoms_of_the_replaced_atom_Å": {"O": [2.09, 2.09, 2.1, 2.1, 2.1, 2.1]}, "by_charge": {"+2": {"is_settled": false, "nearest_atoms_Å": {"O": [2.1, 2.11, 2.15, 2.26, 2.31, 2.38]}, "guest_off_its_site_Å": 0.51, "largest_move_of_a_host_atom_Å": 1.11, "the_cell's_moment_μB": 0, "highest_filled_orbital": {"eV": -0.16, "percent_on_the_guest": 0}, "lowest_empty_orbital": {"eV": 3.84, "percent_on_the_guest": 92}}, "0": {"nearest_atoms_Å": {"O": [2.19, 2.19, 2.21, 2.21, 2.21, 2.21]}, "guest_off_its_site_Å": 0.0, "largest_move_of_a_host_atom_Å": 0.13, "the_cell's_moment_μB": 0, "highest_filled_orbital": {"eV": -0.16, "percent_on_the_guest": 0}, "lowest_empty_orbital": {"eV": 4.2, "percent_on_the_guest": 96}}, "-1": {"nearest_atoms_Å": {"O": [2.27, 2.27, 2.32, 2.32, 2.32, 2.32]}, "guest_off_its_site_Å": 0.0, "largest_move_of_a_host_atom_Å": 0.23, "the_cell's_moment_μB": 1, "moment_on_the_guest_μB": 0.99, "highest_filled_orbital": {"eV": 3.04, "percent_on_the_guest": 96}, "lowest_empty_orbital": {"eV": 5.53, "percent_on_the_guest": 0}}}}, "DD-RSH-CAM": {"moments_and_shares": "Hirshfeld's and Voronoi's, in our DFT code", "nearest_atoms_of_the_replaced_atom_Å": {"O": [2.09, 2.09, 2.09, 2.09, 2.1, 2.1]}, "by_charge": {"+2": {"is_settled": false, "nearest_atoms_Å": {"O": [2.09, 2.09, 2.14, 2.25, 2.31, 2.38]}, "guest_off_its_site_Å": 0.51, "largest_move_of_a_host_atom_Å": 1.14, "the_cell's_moment_μB": 0, "highest_filled_orbital": {"eV": -0.16, "percent_on_the_guest": 0}, "lowest_empty_orbital": {"eV": 5.95, "percent_on_the_guest": 33}}, "+1": {"is_settled": false, "nearest_atoms_Å": {"O": [2.12, 2.17, 2.18, 2.18, 2.23, 2.43]}, "guest_off_its_site_Å": 0.2, "largest_move_of_a_host_atom_Å": 0.19, "the_cell's_moment_μB": 1, "moment_on_the_guest_μB": 0.0, "highest_filled_orbital": {"eV": -0.18, "percent_on_the_guest": 0}, "lowest_empty_orbital": {"eV": 3.15, "percent_on_the_guest": 3}}, "0": {"is_settled": false, "nearest_atoms_Å": {"O": [2.2, 2.2, 2.21, 2.21, 2.21, 2.21]}, "guest_off_its_site_Å": 0.0, "largest_move_of_a_host_atom_Å": 0.12, "the_cell's_moment_μB": 0, "highest_filled_orbital": {"eV": -0.17, "percent_on_the_guest": 0}, "lowest_empty_orbital": {"eV": 6.61, "percent_on_the_guest": 59}}, "-1": {"is_settled": false, "nearest_atoms_Å": {"O": [2.28, 2.28, 2.33, 2.33, 2.33, 2.33]}, "guest_off_its_site_Å": 0.0, "largest_move_of_a_host_atom_Å": 0.24, "the_cell's_moment_μB": 1, "moment_on_the_guest_μB": 0.99, "highest_filled_orbital": {"eV": 1.88, "percent_on_the_guest": 95}, "lowest_empty_orbital": {"eV": 6.69, "percent_on_the_guest": 0}}, "-2": {"is_settled": false, "nearest_atoms_Å": {"O": [2.22, 2.32, 2.33, 2.33, 2.35, 2.35]}, "guest_off_its_site_Å": 0.06, "largest_move_of_a_host_atom_Å": 0.27, "the_cell's_moment_μB": 0, "moment_on_the_guest_μB": 0.97, "highest_filled_orbital": {"eV": 4.93, "percent_on_the_guest": 1}, "lowest_empty_orbital": {"eV": 6.72, "percent_on_the_guest": 2}}}}}, "structure": {"host": {"relaxed_in": "r²SCAN", "relaxed_by": "our DFT code", "cell": {"a": 6.855, "b": 6.871, "c": 3.238}, "sites": [["Hf", "2a", 0, 0, 0], ["Zr", "2c", 0.5, 0, 0.5], ["O", "4g", 0.3043, 0, 0], ["O", "4j", 0, 0.1935, 0.5]], "starting_structure": "a calculated one from the Materials Project"}, "defect_in_r²SCAN": {"supercell_vectors_Å": [[6.855, -6.871, 0.0], [-6.855, -6.871, 0.0], [0.0, 0.0, -9.715]], "the_16_nearest_atoms_from_the_guest_by_charge_Å": {"+1, not settled": [["O", 2.17, -0.11, 0.03], ["O", -2.17, -0.12, 0.03], ["O", 0.0, 1.29, -1.76], ["O", 0.0, 1.28, 1.79], ["O", 0.0, -1.44, -1.7], ["O", 0.0, -1.5, 1.86], ["Hf", 0.0, -0.11, -3.25], ["Hf", 0.0, -0.01, 3.36], ["O", -1.33, 3.29, 0.02], ["O", 1.34, 3.29, 0.02], ["O", -1.34, -3.48, 0.04], ["O", 1.34, -3.49, 0.04], ["Zr", 0.0, 3.38, -1.62], ["Zr", 0.0, 3.39, 1.65], ["Zr", -3.47, -0.11, -1.62], ["Zr", 3.47, -0.11, -1.62]], "0": [["O", 2.19, 0.0, 0.0], ["O", -2.19, 0.0, 0.0], ["O", 0.0, 1.37, -1.76], ["O", 0.0, -1.37, 1.76], ["O", 0.0, -1.37, -1.76], ["O", 0.0, 1.37, 1.76], ["Hf", 0.0, 0.0, -3.28], ["Hf", 0.0, 0.0, 3.28], ["O", -1.34, -3.4, 0.0], ["O", 1.34, -3.4, 0.0], ["O", 1.34, 3.4, 0.0], ["O", -1.34, 3.4, 0.0], ["Zr", 0.0, -3.46, 1.63], ["Zr", 0.0, -3.46, -1.63], ["Zr", 0.0, 3.46, 1.63], ["Zr", 0.0, 3.46, -1.63]], "-1": [["O", 2.27, 0.0, 0.0], ["O", -2.27, 0.0, 0.0], ["O", 0.0, 1.43, 1.85], ["O", 0.0, 1.43, -1.85], ["O", 0.0, -1.43, 1.85], ["O", 0.0, -1.43, -1.85], ["Hf", 0.0, 0.0, 3.27], ["Hf", 0.0, 0.0, -3.27], ["O", -1.34, 3.4, 0.0], ["O", -1.34, -3.4, 0.0], ["O", 1.34, 3.4, 0.0], ["O", 1.34, -3.4, 0.0], ["Zr", 0.0, 3.45, 1.64], ["Zr", 0.0, -3.45, 1.64], ["Zr", 0.0, 3.45, -1.64], ["Zr", 0.0, -3.45, -1.64]]}}}, "notes": {"on all the methods": ["Charges from +2 to −2 were calculated, in a supercell of 72 atoms whose images lie 9.7 Å apart. There, at one mean-value k-point, away from Γ, VASP relaxed 53 defect structures with PBEsol, and then, with r²SCAN, the best at each charge that the defect held. A relaxation stops, often at its first step in the second functional, once it is predicted to gain under 4 meV more in the first or 8 meV in the second (16 after its first step), and that gain is counted. One that runs out of steps may have up to 50 meV left. The size correction (after Kumagai and Oba) uses a static permittivity of 27 to 32 by axis. Of the structures in PBEsol, 32 began from random distortions, at charges of +2, 0, −1 and −2, and twelve of these came to no usable end. Where PBEsol left other forms near the best there, the lowest few were relaxed in r²SCAN too. Last, one in PBEsol began from the best structure of a nearby charge. That stage found no clearly lower state that is counted.", "An electron that might trap itself beside it wasn't sought.", "Only the nearest neighbours are listed, so longer bonds may be left out.", "Every value leaves out spin–orbit coupling, which in r²SCAN hardly changes the host's gap.", "The host was relaxed with its symmetry kept. On a coarser k-mesh that both codes took, VASP's gap with the supercell's PAW files differs from our DFT code's in HSE06 by −0.014 eV (−0.3%), and in DD-RSH-CAM by −0.007 eV (−0.1%).", "DD-RSH-CAM's share of exact exchange comes from the electronic permittivity in r²SCAN, and wasn't made self-consistent.", "The search can still miss a lower structure. In 91 settled defects of a random sample, twelve further random starting structures at each charge that they held lowered the least energy at some Fermi level by over 0.1 eV in 11, in r²SCAN's first supercell. The median of those falls was 0.4 eV (17% of the gap), and the largest 1.9 eV. Counting unstable charges too, 27 of 424 states fell by over 0.1 eV. This record's values include no such further random structures.", "To scale any error here, 0.1 eV is 1.9% of this crystal's gap in HSE06. The tests and other runs of ours that the methods' notes cite mostly used earlier builds of the programs."], "on r²SCAN": ["Aligned by the mean electrostatic potential, HSE06's valence-band top lies 0.70 eV below r²SCAN's, and its conduction-band bottom 0.42 eV above r²SCAN's, whose gap is 4.17 eV with the supercell's settings. Unless it is said below, a deep level stays put while those edges move, so its depth changes by that edge's shift.", "That changed their energies by −0.07 eV at +2, −0.13 eV at +1 with the hole trapped, −0.07 eV at 0 and −0.05 eV at −1. The results include those changes, while the structures and the relaxation that follows a capture are the first cell's. Any other charge takes the change of the nearest one that was repeated without a trapped carrier. Counting from the valence-band top, the first cell alone gave (+1/0) at 0.15 eV; (0/−1) at 3.53 eV. Not all of that is settled.", "At a charge of 0, it has 6 O at 2.19 to 2.23 Å, where Hf had 6 O at 2.09 Å. At a charge of −1, with one unpaired electron and 95% of the atoms' spin on one Ce, it has 6 O at 2.27 to 2.34 Å, where Hf had 6 O at 2.09 Å. At a charge of +1 the defect has the localised hole. 61% of its orbital is on one O, with 6% on another O nearby. The first O's bond to Hf, of 2.05 Å, lengthens by 0.07 Å, its bond to Zr, of 2.09 Å, lengthens by 0.09 Å, and its bond to Ce, of 2.23 Å, lengthens by 0.16 Å.", "At a charge of +2 it or the atoms near it can rearrange, but the best such structure that was found misses being stable by 0.28 eV where it comes nearest: it has 6 O at 2.11 to 2.41 Å, where Hf had 6 O at 2.09 Å, and lies 0.5 Å off the site, and one O atom has moved 1.1 Å off its site, and two O have formed a bond of 1.48 Å.", "These energies put the crystal 53 meV per atom above its competing phases of other formulas, so it is taken as level with them, which narrows the chemical potentials' range or fixes them.", "Of that relaxation, 0.35 eV is the correction for the cell's size, mostly for the ions' polarisation beyond it. The motion and its forces are only those within the cell. By the forces that set off that motion, the phonons' mean energy is 78 meV, and so the Huang–Rhys factor is 14. That makes the band 0.68 eV wide at half its height in the cold, and 0.71 eV at 300 K. The two states' parabolas cross 1.4 eV up, which is the classical barrier to capture without light. Any error in HSE06's gap passes into these energies. Stiff modes rule the phonons' mean energy, so the Huang–Rhys factor is a lower bound. This isn't the light of a transition within Ce's own d or f shells, which wasn't calculated. The hole is taken from its band's edge, though by this method it first traps itself in this crystal, by 0.34 eV, which would lower the zero-phonon line by as much. In our tests of an earlier version of this method in GaN, emission peaks were 0.15 to 0.9 eV too low, or 4 to 26% of its gap.", "Where Ce has a partly filled d or f shell, its levels are less sure, since r²SCAN misplaces such a shell. Spin–orbit coupling is left out, though it is strong in the f shell of Ce.", "A hole traps itself beside it by 0.21 eV, and in the perfect crystal by 0.34 eV, so the defect hardly binds it, and the energy and levels at a charge of +1 aren't counted.", "These numbers aren't settled, and are only for information. With the Fermi level at the valence-band top, the formation energy came out at 0.81 eV at a charge of +2 and 0.53 eV at +1. A localised carrier's energy is from an orbital of the distorted cell without it, and moves with its band edge from r²SCAN to HSE06. Counted from the valence-band top, the runs put the level (+1/0) at 0.21 eV.", "O₂ is taken as no richer than at 1000 K and 1 bar, and all else is at 0 K. With the Fermi level less than 1.01 eV below the conduction-band bottom its energy is below zero, so it would form until it had pushed the Fermi level back. No growth is in equilibrium with so unstable a crystal. ", "HSE06 often makes so wide a gap too narrow, by a few tenths of an eV or, in the widest, by over 2 eV, so levels may lie further from one edge or both than is given, and one just inside the true gap may be missed. The edges' error also passes into the formation energies of charged states, and of those with a shallow or localised carrier.", "The chemical potentials rest on energies at 0 K in r²SCAN, by our DFT code, of the elements, the host and any competing phases, each relaxed within its symmetry and searched for lower magnetic states in small cells. Those phases were picked from lists of known and predicted crystals by earlier calculations and learned potentials' estimates, so one may have been missed. Unmeasured cells that seem to be only the host with a little of the guest weren't counted.", "The formation energy depends only on the difference between the two chemical potentials, and other pairs may give the same."], "on HSE06": ["Our DFT code then relaxed the perfect cell and six of the defect's structures in HSE06, on the same lattice. The perfect cell's atoms moved by up to 0.01 Å, which gained 0.09 eV, and the defect's structures were given the same moves beforehand. The valence-band top and the gap of 5.36 eV are HSE06's by our DFT code for the crystal's own cell, whose atoms were relaxed likewise, but on a k-mesh and with its symmetry kept. That widened the gap by 0.06 eV.", "The study in r²SCAN has these doubts. A hole traps itself beside it by 0.21 eV, and in the perfect crystal by 0.34 eV, so the defect hardly binds it, and the energy and levels at a charge of +1 aren't counted. The hybrid started only from its structures and what those became in the other hybrid, so a level beside a charge of +1 isn't settled here either.", "At a charge of +2, some of the holes are in a bond between the host's own O atoms. In HSE06 the lowest such bond that we found in the perfect crystal, calculated likewise, has its own level (+2/0) 0.17 eV above the valence-band top. The defect's state in HSE06 lies 0.10 eV higher than it would with such holes in such bonds far away, so they are taken as the host's, and that method counts no charge from +2 up. Whether a charge more positive than 0 is stable isn't known.", "At each structure's end our DFT code searched for a lower electronic state, with the net spin free. The atoms were held in that search, so it can miss a state that is lower only once they have moved. At a charge of −2 it found a state 1.23 eV lower, with a net moment of 0.0 μB, which isn't counted, since a carrier is in a band or a wide orbital there, which gains too much by exchange with itself in so small a cell.", "At a charge of −2 the defect was also relaxed from the structure and spin that it has in DD-RSH-CAM, which gave no clearly lower state that it holds tightly.", "That changed their energies by −0.07 eV at +2, −0.13 eV at +1, −0.07 eV at 0 and −0.05 eV at −1. HSE06 wasn't run in that cell, and its energies at those charges are given the same changes. Any other charge takes the change of the nearest one that was repeated without a trapped carrier. Where its own hole is spread and not trapped, that state takes the change of the one without it.", "As the Fermi level rises through the gap, the defect's charge seems to go from +2 to 0, then −1. (+2/0) isn't settled, and came out 0.13 eV above the valence-band top and 5.23 eV below the conduction-band bottom. It takes more than one electron at once, but there the charge +1 lies 0.04 eV higher, so near that a negative U isn't shown. (0/−1) lies 3.35 eV above the valence-band top and 2.01 eV below the conduction-band bottom.", "That study's energy at a charge of +1 isn't plain r²SCAN's, whose self-interaction tends to spread a carrier. The trapped hole's energy is taken from its orbital, as calculated in the same structure without that carrier. Not all of that study's levels are settled.", "At a charge of 0, it has 6 O at 2.21 Å, where Hf had 6 O at 2.10 Å. At a charge of −1, with one unpaired electron and 98% of the atoms' spin on one Ce, it has 6 O at 2.27 to 2.32 Å, where Hf had 6 O at 2.10 Å. At a charge of +2, it has 6 O at 2.10 to 2.38 Å, where Hf had 6 O at 2.10 Å, and lies 0.5 Å off the site, and one O atom has moved 1.1 Å off its site, and two O have formed a bond of 1.45 Å.", "The defect's own relaxation in HSE06 gained 0.07 eV at +2, 0.06 eV at +1, 0.02 eV at 0, 0.02 eV at −1 and 0.04 eV at −2.", "At a charge of −1 the defect can capture a hole from the valence-band top, which frees 3.35 eV. The atoms then move, by 1.1 amu^½ Å in mass-weighted distance, and give 1.14 eV to phonons, so the emission peaks at 2.21 eV. Of that relaxation, 0.37 eV is the correction for the cell's size, mostly for the ions' polarisation beyond it. The motion and its forces are only those within the cell. By the forces that set off that motion, the phonons' mean energy is 79 meV, and so the Huang–Rhys factor is 14. That makes the band 0.71 eV wide at half its height in the cold, and 0.74 eV at 300 K. The two states' parabolas cross 1.1 eV up, which is the classical barrier to capture without light. Any error in HSE06's gap passes into these energies. Stiff modes rule the phonons' mean energy, so the Huang–Rhys factor is a lower bound. This isn't the light of a transition within Ce's own d or f shells, which wasn't calculated. This hybrid's light, as it's calculated here, wasn't checked against measurement.", "Where Ce has a partly filled d or f shell, its levels are less sure, since its starting structures and spins come from semilocal functionals, and a hybrid too can misplace such a shell. Spin–orbit coupling is left out, though it is strong in the f shell of Ce. That near the valence-band top, and at so high a charge, (+2/0) may not lie in the gap at all, given the error of the correction for the cell's size.", "HSE06 often makes so wide a gap too narrow, by a few tenths of an eV or, in the widest, by over 2 eV, so levels may lie further from one edge or both than is given, and one just inside the true gap may be missed.", "This Ce has no valence electron left to give once the defect's charge is 0, so at +2 the further holes are on the host's atoms."], "on DD-RSH-CAM": ["Our DFT code then relaxed the perfect cell and five of the defect's structures in DD-RSH-CAM, on the same lattice. The perfect cell's atoms moved by up to 0.02 Å, which gained 0.13 eV, and the defect's structures were given the same moves beforehand. The valence-band top and the gap of 6.52 eV are DD-RSH-CAM's by our DFT code for the crystal's own cell, whose atoms were relaxed likewise, but on a k-mesh and with its symmetry kept. That widened the gap by 0.09 eV. DD-RSH-CAM's share of exact exchange falls from 100% at short range to 22% at long range, which is the inverse of the crystal's electronic permittivity, and is half way between at 0.3 Å. Where a band edge is made of d levels whose shell isn't full, DD-RSH-CAM's gap can be far too wide: by 1 to 3 eV in the monoxides from MnO to NiO (Liu et al., 2020, J. Phys.: Condens. Matter 32, 015502). In our tests it is 0.7 eV too wide in TiO₂, whose shell is empty, and in LiCoO₂, whose cobalt has no moment, it is 6.5 eV where HSE06 gives 4.2.", "The study in r²SCAN has these doubts. A hole traps itself beside it by 0.21 eV, and in the perfect crystal by 0.34 eV, so the defect hardly binds it, and the energy and levels at a charge of +1 aren't counted. The hybrid started only from its structures, so a level beside a charge of +1 isn't settled here either.", "At a charge of +2, some of the holes are in a bond between the host's own O atoms. In DD-RSH-CAM the lowest such bond that we found in the perfect crystal, calculated likewise, has its own level (+2/0) 0.93 eV above the valence-band top. The defect's state in DD-RSH-CAM lies 0.11 eV higher than it would with such holes in such bonds far away, so they are taken as the host's, and that method counts no charge from +2 up. Whether a charge more positive than +1 is stable isn't known.", "At each structure's end our DFT code searched for a lower electronic state, with the net spin free. The atoms were held in that search, so it can miss a state that is lower only once they have moved. At a charge of −2 the state that counts is that search's, with opposed moments and no net spin, and lies 1.68 eV below the state with no net spin from which the search began, which is part of its gain on relaxing.", "That changed their energies by −0.07 eV at +2, −0.13 eV at +1, −0.07 eV at 0 and −0.05 eV at −1. DD-RSH-CAM wasn't run in that cell, and its energies at those charges are given the same changes. Any other charge takes the change of the nearest one that was repeated without a trapped carrier. Where its own hole is spread and not trapped, that state takes the change of the one without it.", "As the Fermi level rises through the gap, the defect's charge seems to go from +2 to +1, then 0, then −1, then −2. (+2/+1) isn't settled, and came out 0.70 eV above the valence-band top and 5.82 eV below the conduction-band bottom. (+1/0) isn't settled, and came out 1.06 eV above the valence-band top and 5.46 eV below the conduction-band bottom. (0/−1) lies 4.16 eV above the valence-band top and 2.36 eV below the conduction-band bottom. (−1/−2) lies 6.25 eV above the valence-band top and 0.27 eV below the conduction-band bottom.", "That puts (+1/0) 5.09 eV and (0/−1) 1.75 eV below HSE06's conduction-band bottom. That study's energy at a charge of +1 isn't plain r²SCAN's, whose self-interaction tends to spread a carrier. The trapped hole's energy is taken from its orbital, as calculated in the same structure without that carrier. Not all of that study's levels are settled.", "At a charge of 0, it has 6 O at 2.20 Å, where Hf had 6 O at 2.10 Å. At a charge of +1, with one unpaired electron and 85% of the atoms' spin on one O, it has 6 O at 2.12 to 2.43 Å, where Hf had 6 O at 2.10 Å. At a charge of −1, with one unpaired electron and 98% of the atoms' spin on one Ce, it has 6 O at 2.28 to 2.33 Å, where Hf had 6 O at 2.10 Å. At a charge of −2, it has 6 O at 2.22 to 2.35 Å, where Hf had 6 O at 2.10 Å.", "The defect's own relaxation in DD-RSH-CAM gained 0.13 eV at +2, 0.16 eV at +1, 0.02 eV at 0, 0.01 eV at −1 and 2.33 eV at −2.", "At a charge of −1 the defect can capture a hole from the valence-band top, which frees 4.16 eV. The atoms then move, by 1.2 amu^½ Å in mass-weighted distance, and give 1.30 eV to phonons, so the emission peaks at 2.86 eV. Of that relaxation, 0.39 eV is the correction for the cell's size, mostly for the ions' polarisation beyond it. The motion and its forces are only those within the cell. By the forces that set off that motion, the phonons' mean energy is 80 meV, and so the Huang–Rhys factor is 16. That makes the band 0.76 eV wide at half its height in the cold, and 0.79 eV at 300 K. The two states' parabolas cross 1.6 eV up, which is the classical barrier to capture without light. Any error in DD-RSH-CAM's gap passes into these energies. Stiff modes rule the phonons' mean energy, so the Huang–Rhys factor is a lower bound. This isn't the light of a transition within Ce's own d or f shells, which wasn't calculated. This hybrid's light, as it's calculated here, wasn't checked against measurement.", "Where Ce has a partly filled d or f shell, its levels are less sure, since its starting structures and spins come from semilocal functionals, and a hybrid too can misplace such a shell. Spin–orbit coupling is left out, though it is strong in the f shell of Ce. That near the conduction-band bottom, and at so high a charge, (−1/−2) may not lie in the gap at all, given the error of the correction for the cell's size.", "In the study in r²SCAN, the last electron at a charge of −2 is bound hardly more deeply, if at all, than one that traps itself in the perfect crystal, which gains 0.37 eV with its self-interaction avoided. So it may belong or pass to the host, and that charge may not be stable.", "The search can miss holes that are trapped on separate anions, and the hybrid was given a further start for them only where its notes say so, on one choice of atoms. So a state with several holes may lie lower than any here, by some tenths of an eV or more, which would move or add levels on the valence band's side.", "This Ce has no valence electron left to give once the defect's charge is 0, so at +2 the further holes are on the host's atoms."]}, "run_times": ["HSE06 single point, with a search for lower states, in our DFT code, 2 runs (72 atoms): 393 to 493 s each on 8 vCPUs (AMD EPYC).", "HSE06 relaxation, with a search for lower states, in our DFT code, 7 runs (72 atoms): 308 to 7,558 s each on 8 vCPUs (AMD EPYC, Intel Xeon).", "HSE06 band edges of the host in our DFT code (6 atoms): 9 s on 16 vCPUs (AMD EPYC).", "HSE06 relaxation of the host's own cell in our DFT code (6 atoms): 38 s on 8 vCPUs (Intel Xeon).", "HSE06 band edges of the host in our DFT code (6 atoms): 15 s on 8 vCPUs (AMD EPYC).", "DD-RSH-CAM single point, with a search for lower states, in our DFT code, 2 runs (72 atoms): 640 to 762 s each on 8 vCPUs (AMD EPYC).", "DD-RSH-CAM relaxation, with a search for lower states, in our DFT code, 6 runs (72 atoms): 475 to 14,020 s each on 8 vCPUs (AMD EPYC, Intel Xeon).", "DD-RSH-CAM band edges of the host in our DFT code (6 atoms): 15 s on 16 vCPUs (AMD EPYC).", "DD-RSH-CAM relaxation of the host's own cell in our DFT code (6 atoms): 37 s on 8 vCPUs (AMD EPYC).", "DD-RSH-CAM band edges of the host in our DFT code (6 atoms): 45 s on 8 vCPUs (Intel Xeon).", "HSE06 single point of a reference in our DFT code, 2 runs (1 to 2 atoms): 25 to 61 s each on 8 vCPUs (AMD EPYC).", "r²SCAN single point, with a search for lower states, in our DFT code, 4 runs (72 atoms): 51 to 182 s each on 8 vCPUs (AMD EPYC, Intel Xeon).", "r²SCAN single point of a reference in our DFT code, 2 runs (1 to 2 atoms): 3 to 7 s each on 8 vCPUs (AMD EPYC).", "G₀W₀ of the host in our DFT code (6 atoms): 7 s on 16 vCPUs (AMD EPYC).", "G₀W₀ of a doped supercell in our DFT code (72 atoms): 74 s on 16 vCPUs (AMD EPYC)."]}